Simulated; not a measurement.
{"formula": "Gd(OH)2Br", "space_group": "P2_1/m", "property": "relaxed structure and formation energy", "method": {"name": "r²SCAN+rVV10", "program": "dft", "known_error": "On layered crystals in our tests, it missed measured formation enthalpies by 0.08 eV per atom and volumes by 1.9% on average. Its competing phases and elements may have used any of our builds. Put on one zero, their energies agreed within 0.13 meV per atom in nine of ten, but about one magnetic run in fifty ended in another state."}, "notes": ["A learned potential took the relaxation's first steps, and DFT finished it. No distortion of lower symmetry was looked for, except any that an order of spins or orbitals brings, so the crystal may be unstable against one.", "The hull is built from a list of measured and predicted phases of these elements, in the same method. Most of those were relaxed by a learned potential and then loosely by DFT, which in a few left the potential's cell as it was.", "The formation energy leaves out zero-point energy, which matters with so much hydrogen.", "A label such as O1 counts that element's sites, in the structure's order.", "Our list of phases has no other structure of this formula, so none was compared.", "Its gap is called direct or indirect in the zone of the magnetic cell, which is twice as large as the crystal's primitive cell and folds its bands.", "The gap in r²SCAN+rVV10 is typically 20 to 30% too narrow, by our tests.", "r²SCAN+rVV10 can choose the wrong magnetic order, or give one to a crystal that really has none."], "values": {"formation_energy_eV_per_atom": -2.197, "energy_above_hull_meV_per_atom": 0, "cohesive_energy_eV_per_atom": 4.89, "band_gap_eV": 3.86, "gap_is_direct": false, "least_direct_gap_eV": 3.88, "density_g_per_cm3": 5.93, "volume_Å3_per_atom": 12.66, "magnetic_order": "antiferromagnetic", "kind_of_order_is_decided_in_this_method": true, "net_moment_μB_per_formula_unit": 0.0, "dimensions_of_bonding": 3, "is_polar": false, "nearest_neighbours_Å": {"O–H": 0.97, "Gd–O": 2.35, "H–Br": 2.57}, "neighbours": {"Gd": "6 O at 2.35 to 2.45 Å and 3 Br (2 at 3.05 and 1 at 3.41 Å)", "O1": "1 H at 0.97 Å and 3 Gd (1 at 2.35 and 2 at 2.45 Å)", "O2": "1 H at 0.97 Å and 3 Gd (2 at 2.40 and 1 at 2.41 Å)", "H1": "1 O at 0.97 Å, facing 2 Br at 2.57 Å (O–H···Br 128°)", "H2": "1 O at 0.97 Å, facing 1 Br at 2.75 Å (O–H···Br 170°)", "Br": "2 H at 2.57 Å (bonded to other atoms) and 3 Gd (2 at 3.05 and 1 at 3.41 Å)"}, "shortest_distances_of_other_pairs_Å": {"Gd–Gd": 3.79}, "lowest_mixture_of_other_formulas": [{"formula": "GdBr3·6H2O", "space_group": "P2/c", "share_of_atoms": 0.407, "formation_energy_eV_per_atom": -1.313, "structure_is_by_analogy": true}, {"formula": "GdOBr", "space_group": "P4/nmm", "share_of_atoms": 0.333, "formation_energy_eV_per_atom": -3.216, "structure_is_from": "the Materials Project"}, {"formula": "Gd(OH)3", "space_group": "P6_3/m", "share_of_atoms": 0.259, "formation_energy_eV_per_atom": -2.112, "structure_is_from": "the Materials Project"}], "energy_above_that_mixture_meV_per_atom": -43}, "structure": {"cell": {"a": 6.173, "b": 3.788, "c": 6.941, "beta": 110.57}, "sites": [["Gd", "2e", 0.2001, 0.25, 0.3816], ["O", "2e", 0.0627, 0.25, 0.6576], ["O", "2e", 0.6039, 0.25, 0.4218], ["H", "2e", 0.1776, 0.25, 0.7951], ["H", "2e", 0.6162, 0.25, 0.2866], ["Br", "2e", 0.7314, 0.25, 0.9375]], "relaxed_in": "r²SCAN+rVV10", "before_relaxation": {"source": "a calculated one, made by putting other elements into a structure from the Materials Project or the Crystallography Open Database and relaxing it with the learned potential PET-OMat", "space_group": "P2_1/m", "cell": {"a": 6.459, "b": 3.736, "c": 6.969, "beta": 105.18}, "sites": [["Gd", "2e", 0.2195, 0.25, 0.396], ["O", "2e", 0.0398, 0.25, 0.653], ["O", "2e", 0.6042, 0.25, 0.4116], ["H", "2e", 0.1253, 0.25, 0.7919], ["H", "2e", 0.6196, 0.25, 0.2753], ["Br", "2e", 0.7305, 0.25, 0.9328]]}}, "notes_on_the_results": {"notes": ["The lowest orders that were compared lie within 1 meV per magnetic atom of each other, so in this method the crystal would order only below about 10 K, if at all, unless other pairs of spins couple more strongly.", "Through its 6 O and 3 Br, Gd shares faces with 2 Gd, and edges with 6 Gd.", "The crystal's strongest bonds, judged by their lengths, formed layers before its relaxation, and now form a three-dimensional network. A bond that joins them, Gd–Br, has shortened from 3.88 to 3.41 Å.", "The formation energy is relative to ferromagnetic hcp Gd, O₂ molecules, H₂ molecules and solid Br₂.", "The relaxed crystal is itself among the listed phases, one from OQMD."]}, "run_times": {"relaxation_and_ground_state": ["r²SCAN+rVV10 single point, 6 runs (12 atoms, spin-polarised): from 5 s to 9 s (both of those: 48 k-points, light settings) on 4 vCPUs (AMD EPYC), summing to 44 s.", "r²SCAN+rVV10 single point, 21 runs (spin-polarised): from 4 s (24 atoms, 24 k-points, light settings) to 14 s (12 atoms, 120 k-points, light settings) on 16 vCPUs, summing to 2.4 min.", "r²SCAN+rVV10 relaxation, 4 runs (spin-polarised): from 7 s (12 atoms, 60 k-points, 2 steps) to 38 s (12 atoms, 54 k-points, 10 steps) on 16 vCPUs, summing to 72 s.", "r²SCAN+rVV10 single point with band energies, 2 runs (24 atoms, 135 k-points, spin-polarised): 38 s (bands at 159 k-points) and 67 s (bands at 59 k-points) on 16 vCPUs.", "Together these used 88 vCPU-minutes."]}}